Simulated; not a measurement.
{"formula": "AgFe2Br8", "space_group": "C2/m", "property": "effective masses", "method": {"name": "r²SCAN+U+rVV10 without spin–orbit coupling or phonons, as the bare bands' conductivity masses, averaged over each edge's carriers at 300 K", "program": "The DFT code and BoltzTraP2 26.3.1"}, "notes": ["A carrier's mass is the harmonic mean over directions.", "The distance to the next band is the least at one k-point, among the states within 0.1 eV of the edge.", "The moments are held in their order, which a real crystal may have lost at 300 K. Another order, even of nearly the same energy, can halve or double a heavy mass.", "Values are capped at 50 mₑ. A heavier mass is only rough, and the interpolation's noise can make it far too light.", "These masses can depend strongly on the U, and with the same U two codes differed by a quarter in one of our tests. Real carriers in such a crystal may hop as small polarons, which are left out.", "The remaining notes are on the crystal's structure and ground state.", "In our tests on five chlorides and bromides, the gap in r²SCAN with a U was up to 1.5 eV too narrow.", "r²SCAN+U+rVV10 can choose the wrong magnetic order, or give one to a crystal that really has none."], "caution": "Some of these results are doubtful; see the notes after them.", "structure": {"cell": {"a": 13.185, "b": 7.931, "c": 6.402, "beta": 97.17}, "sites": [["Ag", "2a", 0, 0, 0], ["Fe", "4i", 0.1769, 0, 0.6324], ["Br", "4i", 0.1695, 0, 0.2556], ["Br", "4i", 0.3497, 0, 0.74], ["Br", "8j", 0.0936, 0.2374, 0.7546]], "relaxed_in": "r²SCAN+U+rVV10 (U = 2.5 eV on Fe)", "starting_structure": "a calculated one from the Open Quantum Materials Database"}, "values": {"electron_mass_mₑ": 8.1, "electron_masses_by_direction_mₑ": {"at 15° from a": 7.0, "along b": 8.3, "at 15° from the normal to the ab plane": 9.3}, "electron_density_of_states_mass_mₑ": 6.0, "effective_density_of_conduction_states_at_300_K_per_cm3": 3.7e+20, "distance_to_the_next_conduction_band_of_its_spin_eV": 1.55, "hole_mass_mₑ": 5.1, "hole_masses_by_direction_mₑ": {"along b": 2.0, "at 16° from [10−1]": 13, "at 22° from [101]": "over 50"}, "hole_density_of_states_mass_mₑ": 5.3, "effective_density_of_valence_states_at_300_K_per_cm3": 3.1e+20, "distance_to_the_next_valence_band_of_its_spin_eV": 0.04}, "ground_state": {"method": "r²SCAN+U+rVV10", "program": "dft", "energy_above_hull_meV_per_atom": 65, "magnetic_order": "antiferromagnetic"}, "notes_on_the_results": {"notes": ["Holes: 1.99 mₑ along b, 13.0 at 16° from [10−1] and 110 at 22° from [101], with a harmonic mean of 5.10. Their density-of-states mass, with all bands and valleys, is 5.35 mₑ. At the edge's own wavevector, the next band of its spin lies 0.12 eV lower. Among the states within 0.1 eV of the edge, that vertical distance falls to about 0.04 eV.", "The gap of these bands, 0.20 eV, is well under HSE06's, 0.76, but HSE06 can overstate the gaps of such compounds, so either may be the nearer.", "The real crystal may be a metal, without these band edges.", "The magnetic cell is twice as large as the crystal's primitive cell. That folds the bands, so the next band can be the same one, brought from another wavevector.", "The remaining notes are on the crystal's structure and ground state.", "The crystal's relaxation moved far from the starting structure."], "on_the_method": {"known_error": "We have no test on magnets or on bands as narrow as its electrons' and holes', whose masses depend strongly on the functional and the U, and whose real carriers often hop as small polarons."}}, "run_times": {"this_property": ["r²SCAN+U+rVV10 single point with band energies, 6 runs (22 atoms, 144 k-points, spin-polarised): from 66 s (bands at 1 k-point) to 5.0 min (bands at 320 k-points) on 16 vCPUs (Intel Xeon), summing to 19 min.", "BoltzTraP2, band interpolation and Boltzmann transport (22 atoms, 14 bands, 300 irreducible k-points): 5 s on 4 vCPUs (Intel Xeon).", "Together these used 5.1 vCPU-hours."]}}